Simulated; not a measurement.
{"formula": "Ba4Cd3Tl", "space_group": "I4/mmm", "property": "plasma frequency and Fermi velocity", "method": {"name": "r²SCAN", "program": "The DFT code and BoltzTraP2 26.3.1", "known_error": "In our tests on 28 metals, its plasma frequencies missed the measured ones by 13% in the median and were mostly too high, most of all in the magnets Fe and FeSn, at 1.7 and 2.6 times the measured."}, "notes": ["BoltzTraP2 interpolated the bands from 1183 irreducible k-points. The sums over the Fermi surface are at 300 K, without spin–orbit coupling. The plasma frequency is Drude's, unscreened. All electrons are taken to have one mean free path λ, which isn't calculated. Correlations that make electrons heavier are left out."], "structure": {"cell": {"a": 5.999, "c": 16.962}, "sites": [["Ba", "8g", 0, 0.5, 0.1248], ["Cd", "2a", 0, 0, 0], ["Cd", "4e", 0, 0, 0.2503], ["Tl", "2b", 0, 0, 0.5]], "relaxed_in": "r²SCAN", "starting_structure": "a calculated one from the Alexandria database"}, "values": {"plasma_frequency_eV": 3.41, "rms_fermi_velocity_1e5_m_per_s": 5.0, "resistivity_times_mean_free_path_1e-16_ohm_m2": 22.4, "lowest_plasma_frequency_eV": 3.4, "highest_plasma_frequency_eV": 3.42, "resistivity_times_mean_free_path_along_best_axis_1e-16_ohm_m2": 22.1, "resistivity_times_mean_free_path_along_worst_axis_1e-16_ohm_m2": 23.1}, "ground_state": {"method": "r²SCAN", "program": "dft", "energy_above_hull_meV_per_atom": 0, "magnetic_order": "none"}, "notes_on_the_results": {"notes": ["The plasma frequency is 3.42 eV in the ab plane and 3.40 along c, with a root mean square of 3.41. On their own k-mesh, these sums have 0.68 states per eV and atom at the Fermi level.", "The resistivity times λ is 22.1 × 10⁻¹⁶ Ω m² in the ab plane and 23.1 along c, with a harmonic mean of 22.4."]}, "run_times": {"this_property": ["r²SCAN single point with band energies (8 atoms, 147 k-points, bands at 30 k-points): 16 s on 4 vCPUs (Intel Xeon).", "r²SCAN single point with band energies, 8 runs (8 atoms, 147 k-points): from 16 s (bands at 180 k-points) to 38 s (bands at 320 k-points) on 16 vCPUs, summing to 3.7 min.", "BoltzTraP2, band interpolation and Boltzmann transport, 5 runs (8 atoms, 6 bands): from 4 s (30 irreducible k-points) to 13 s (1,183 irreducible k-points) on 4 vCPUs (AMD EPYC), summing to 32 s.", "Together these used 63 vCPU-minutes."]}}